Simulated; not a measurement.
{"formula": "Sr3CrTa2O9", "space_group": "P-3m1", "property": "magnetocrystalline anisotropy and orbital moments", "method": {"name": "r²SCAN with spin–orbit coupling, by second variation with a local stand-in for r²SCAN's exchange–correlation kernel in the spins' response", "program": "dft", "known_error": "On 20 ferromagnetic metals in our tests, given their measured structures and orders, it had the measured easy direction for 15 and the anisotropy constant within a factor of two for 10, but another order can reverse its sign."}, "notes": ["The finest k-mesh has 2,304 points, with 110 empty bands and a smearing of 0.1 eV.", "The remaining notes are on the crystal's structure and ground state.", "r²SCAN+U can choose the wrong magnetic order, or give one to a crystal that really has none."], "caution": "The crystal's structure or ground state is in some doubt; see the notes after the results.", "values": {"anisotropy_constant_MJ_per_m3": null}, "structure": {"cell": {"a": 5.618, "c": 6.896}, "sites": [["Sr", "1a", 0, 0, 0], ["Sr", "2d", "1/3", "2/3", 0.3406], ["Cr", "1b", 0, 0, 0.5], ["Ta", "2d", "1/3", "2/3", 0.8246], ["O", "3e", 0.5, 0, 0], ["O", "6i", 0.1659, 0.8341, 0.6661]], "relaxed_in": "r²SCAN+U (U = 1 eV on Cr)", "starting_structure": "a calculated one from the Alexandria database"}, "ground_state": {"method": "r²SCAN+U", "program": "dft", "energy_above_hull_meV_per_atom": 46, "magnetic_order": "ferromagnetic"}, "notes_on_the_results": {"notes": ["None of the figures below is given as a value, since it is an oxide or a halide that comes out as a metal, which is often false and then spoils the anisotropy.", "Spin–orbit coupling is added to the collinear state by second variation. In r²SCAN the spin moments within atomic spheres are Cr 2.16, Ta −0.13 μB. This calculation leaves out the U, so its moments and gap differ from the ground state's. The net spin moment gives μ₀M = 0.12 T.", "The easy axis comes out as c. Spins at right angles to it, along a, cost 0.058 meV per magnetic atom more, so K = 0.050 MJ/m³, to within about 0.037 from the k-points and their smearing.", "Orbital moments within atomic spheres, in second variation, with the spins along c and then along a, and positive where parallel to the atom's spin: Cr −0.011 and −0.014; Ta −0.049 and −0.054 μB.", "The remaining notes are on the crystal's structure and ground state.", "The lowest calculated mixture of competing phases rests on the fitted energy of Cr, with which that metal's compounds are usually off by 0.1 eV for each of its atoms, and seldom by over 0.3. Alloys and other metal-rich compounds of Cr are left out in r²SCAN+U, and one of them might lower the mixture.", "The Cr ions lie on a symmetry axis and, by a rough count from the net moment, may have their d level partly filled. Uniform strains that split it led to no clearly lower state, but no run started from a Jahn–Teller distortion that alternates from ion to ion. So r²SCAN+U could have missed a gap that needs such a distortion, or an order of the orbitals or charges.", "The ground state's Fermi level lies about 0.9 eV above a gap of about 1.9 eV, with 1 electron between them for every 15 atoms.", "The crystal comes out as a metal with its U, which suits insulators: a U favours moments, and an order of charges or orbitals that would open a gap can be missed."]}, "run_times": {"this_property": ["r²SCAN single point with force-theorem magnetic anisotropy, 2 runs (15 atoms, 288 k-points, spin-polarised): 33 s and 1.7 min (2,304-point k-mesh for the non-self-consistent bands) on 16 vCPUs (AMD EPYC).", "pymatgen, Ewald sums of magnetic dipoles: 1 s on 4 vCPUs (AMD EPYC).", "Together these used 36 vCPU-minutes."]}}